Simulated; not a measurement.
{"formula": "Al5Sb3Se3", "space_group": "Pmm2", "property": "piezoelectric response", "method": {"name": "r²SCAN+rVV10, from the Berry phases and stresses of strained cells, the Born charges and the vibrations at Γ, at 0 K, with the response to a field in r²SCAN", "program": "dft", "known_error": "In our tests of r²SCAN on three crystals like wurtzite, d₃₃ was 2 to 20% from the measured one, and a soft crystal's coefficients, or those whose electrons' and atoms' parts largely cancel, can be much further off."}, "notes": ["The coefficients are the independent ones of one domain, in Voigt's notation, with x along a and y in the plane of a and b. e is for a held strain, and d for a free crystal. Both change sign in the inverted crystal.", "The values leave out spin–orbit coupling.", "The remaining notes are on the crystal's structure and ground state.", "Without spin–orbit coupling, a narrow gap in r²SCAN+rVV10 of a compound of Sb, Te, Hg or Tl can be too wide as well as too narrow."], "caution": "Some of these results are doubtful; see the notes after them.", "structure": {"cell": {"a": 4.148, "b": 12.417, "c": 5.975}, "sites": [["Al", "1a", 0, 0, 0], ["Al", "2g", 0, 0.3501, 0.0463], ["Al", "2h", 0.5, 0.1816, 0.5038], ["Sb", "1c", 0.5, 0, 0.2687], ["Sb", "2g", 0, 0.1823, 0.7712], ["Se", "1b", 0, 0.5, 0.8143], ["Se", "2h", 0.5, 0.3457, 0.284]], "relaxed_in": "r²SCAN+rVV10", "starting_structure": "a calculated one from the Alexandria database"}, "values": {"largest_longitudinal_e_C_per_m2": 0.17, "largest_longitudinal_d_pC_per_N": 2.7, "largest_shear_d_pC_per_N": 7.2, "size_of_hydrostatic_d_pC_per_N": 0.7, "largest_longitudinal_g_mV_m_per_N": 32.6, "largest_thickness_coupling_k2_percent": 0.4, "largest_shear_thickness_coupling_k2_percent": 1.3, "largest_clamped_film_e31f_C_per_m2": 0.14, "largest_harvesting_figure_GPa": 0.26, "e_C_per_m2": {"e15": -0.17, "e24": -0.15, "e31": -0.09, "e32": 0.01, "e33": -0.01}, "d_pC_per_N": {"d15": -5.6, "d24": -7.2, "d31": -1.0, "d32": 0.2, "d33": 0.1}, "elastic_constants_GPa": {"C11": 91.4, "C12": 11.7, "C13": 25.3, "C22": 90.9, "C23": 27.5, "C33": 55.4, "C44": 20.6, "C55": 30.3, "C66": 10.9}}, "ground_state": {"method": "r²SCAN+rVV10", "program": "dft", "energy_above_hull_meV_per_atom": 48, "magnetic_order": "none"}, "notes_on_the_results": {"notes": ["The longitudinal e is largest in size along (x, y, z) = (0.81, 0.00, 0.59), at −0.17 C/m². Of that, −0.62 comes from the electrons with the atoms held, and +0.45 from the atoms' shifts, to which the vibration at 330 cm⁻¹ (83% Al and 17% Sb, by kinetic energy) gives +0.26.", "A plate's most nearly longitudinal thickness vibration has a coupling k² of up to 0.4%, with the plate's normal along (x, y, z) = (0.66, 0.46, 0.59). Along it, the static permittivity with the cell held is 9.9, and the stiffness against stretching is 71 GPa. A shear thickness vibration's k² is up to 1.3%, with the normal along b. Its motion is along (x, y, z) = (0.00, 0.00, 1.00), with an e of 0.15 C/m² in size and a stiffness at zero field of 20.6 GPa. The static permittivity along that normal is 9.1.", "In a film that its substrate holds in the plane, the transverse coefficient e₃₁,f, which is the charge on its faces for a stretch in the plane, is up to 0.14 C/m² in size, with the film's normal along (x, y, z) = (0.00, 0.76, 0.65). With that normal, e₃₁,f is +0.14 C/m² for a stretch along (x, y, z) = (0.00, −0.65, 0.76), against −0.01 for one across that. Of the +0.14, −0.47 comes from the electrons with the atoms held, and +0.61 from the atoms' shifts. The harvesting figure e₃₁,f²/ε is up to 0.26 GPa, with the normal along (x, y, z) = (0.00, 0.76, 0.65), where the film's relative permittivity is 9.2.", "In size, the largest longitudinal d is 2.7 pC/N, along (x, y, z) = (0.00, 0.82, 0.57). The largest voltage coefficient g of a plate with electrodes on its faces, which is d over the free crystal's permittivity, both along its normal, is 32.6 mV m/N, along (x, y, z) = (0.00, 0.82, 0.57). The largest shear coefficient of any cut is 7.2 pC/N in size, with the field along b, and the shear in a plane that contains the field. The hydrostatic coefficient, which is the polarisation that an equal pressure on all sides gives, is 0.7 pC/N in size. For a field along the polar axis, in whichever sense gives the larger result, the least of the three principal strain coefficients is −0.2 pC/N. That is no further from zero than its error of 0.8 pC/N, so its sign isn't settled.", "The electrons' and the atoms' parts largely cancel, so e and the figures that follow from it are rough."]}, "run_times": {"this_property": ["r²SCAN+rVV10 finite-difference Γ-point phonons with their ground state (11 atoms, 72 k-points): 83 s on 16 vCPUs (Intel Xeon).", "r²SCAN DFPT permittivity and Born charges with their ground state (11 atoms, 72 k-points, 200-point k-mesh for the density and further k-points of its own for the field's response): 38 s on 16 vCPUs (AMD EPYC).", "r²SCAN+rVV10 single point with Berry-phase polarisation (11 atoms, 144 k-points): 77 s on 4 vCPUs (Intel Xeon).", "r²SCAN+rVV10 single point with Berry-phase polarisation, 6 runs (11 atoms, 144 k-points): 8 to 24 s each on 16 vCPUs, summing to 1.8 min.", "Together these used 66 vCPU-minutes."]}}